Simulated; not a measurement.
{"formula": "CuZn2F8", "space_group": "P-1", "property": "relaxed structure and formation energy", "method": {"name": "r²SCAN+rVV10", "program": "dft", "known_error": "On layered crystals in our tests, it missed measured formation enthalpies by 0.08 eV per atom and volumes by 1.9% on average; but in 131 F-rich crystals, r²SCAN+rVV10, mostly without a U, made every volume smaller than the measured one, by 6% on average. Its competing phases and elements may have used any of our builds. Put on one zero, their energies agreed within 0.13 meV per atom in nine of ten, but about one magnetic run in fifty ended in another state."}, "notes": ["A learned potential took the relaxation's first steps, and DFT finished it. No distortion of lower symmetry was looked for, except any that an order of spins or orbitals brings, so the crystal may be unstable against one.", "The hull is built from a list of measured and predicted phases of these elements, in the same method. Most of those were relaxed by a learned potential and then loosely by DFT, which in a few left the potential's cell as it was.", "In our tests the cohesive energies of 22 transition metals missed by 0.4 eV per atom on average, and a compound carries its elements' errors in proportion.", "A label such as F1 counts that element's sites, in the structure's order.", "The formation energy is relative to fcc Cu, hcp Zn and F₂ molecules.", "Our list of phases has no other structure of this formula, so none was compared.", "Its gap is called direct or indirect in the zone of the magnetic cell, which is twice as large as the crystal's primitive cell and folds its bands.", "Without a U, the gap in r²SCAN+rVV10 of a compound with moments on an open d shell can be several times too narrow.", "r²SCAN+rVV10 can choose the wrong magnetic order, or give one to a crystal that really has none."], "caution": "Some of these results are doubtful; see the notes after them.", "values": {"formation_energy_eV_per_atom": -1.94, "energy_above_hull_meV_per_atom": 114, "cohesive_energy_eV_per_atom": 3.27, "band_gap_eV": 0.37, "gap_is_direct": false, "least_direct_gap_eV": 0.39, "density_g_per_cm3": 4.6, "volume_Å3_per_atom": 11.36, "magnetic_order": "antiferromagnetic", "kind_of_order_is_decided_in_this_method": true, "net_moment_μB_per_formula_unit": 0.0, "dimensions_of_bonding": 3, "is_polar": false, "nearest_neighbours_Å": {"Cu–F": 1.75, "Zn–F": 1.95}, "neighbours": {"Cu": "6 F (2 at 1.75, 2 at 1.82 and 2 at 1.91 Å) [CuF₆ octahedron, angles 82 to 98°]", "Zn": "7 F at 1.95 to 2.33 Å", "F1": "1 Cu at 1.91 Å and 2 Zn at 2.03 and 2.33 Å", "F2": "1 Cu at 1.82 Å and 1 Zn at 1.98 Å (Cu–F–Zn 112°)", "F3": "3 Zn (1 at 1.95, 1 at 2.06 and 1 at 2.30 Å)", "F4": "1 Cu at 1.75 Å and 1 Zn at 2.22 Å (Cu–F–Zn 102°)"}, "shortest_distances_of_other_pairs_Å": {"Zn–Zn": 3.07, "Cu–Zn": 3.1}, "lowest_mixture_of_other_formulas": [{"formula": "ZnF2", "space_group": "P4_2/mnm", "share_of_atoms": 0.545, "formation_energy_eV_per_atom": -2.619, "structure_is_from": "the Materials Project"}, {"formula": "CuF3", "space_group": "R-3c", "share_of_atoms": 0.364, "formation_energy_eV_per_atom": -1.698, "structure_is_from": "our own calculations"}, {"formula": "F2", "space_group": "Cmce", "share_of_atoms": 0.091, "formation_energy_eV_per_atom": -0.092, "structure_is_from": "the Materials Project"}], "energy_above_that_mixture_meV_per_atom": 114}, "structure": {"cell": {"a": 4.153, "b": 5.193, "c": 6.357, "alpha": 80.45, "beta": 67.91, "gamma": 82.72}, "sites": [["Cu", "1a", 0, 0, 0], ["Zn", "2i", 0.157, 0.5391, 0.7026], ["F", "2i", 0.2105, 0.6533, 0.0269], ["F", "2i", -0.0215, 0.9072, 0.7414], ["F", "2i", 0.319, 0.4128, 0.4058], ["F", "2i", 0.3775, 0.1563, 0.8224]], "relaxed_in": "r²SCAN+rVV10", "before_relaxation": {"source": "a calculated one from the Alexandria database", "space_group": "P-1", "cell": {"a": 5.044, "b": 5.113, "c": 6.954, "alpha": 81.62, "beta": 71.1, "gamma": 88.83}, "sites": [["Cu", "1a", 0, 0, 0], ["Zn", "2i", 0.2671, 0.4912, 0.698], ["F", "2i", 0.1118, 0.7092, 0.1426], ["F", "2i", 0.1141, 0.8332, 0.7527], ["F", "2i", 0.3266, 0.4166, 0.4174], ["F", "2i", 0.3382, 0.1845, 0.9028]]}}, "notes_on_the_results": {"notes": ["The crystal's relaxation moved far from the starting structure.", "Through its 6 F, Cu shares edges with 4 Zn. Through its 7 F, Zn shares edges with 2 Cu and 3 Zn, and corners with 2 Zn.", "The crystal's strongest bonds, judged by their lengths, formed layers before its relaxation, and now form a three-dimensional network. A bond that joins them, Zn–F, has shortened from 3.35 to 2.30 Å."]}, "run_times": {"relaxation_and_ground_state": ["The learned potential PET-MAD, first guess at the structure, which DFT may not use (11 atoms): 10 s on 4 vCPUs (AMD EPYC).", "r²SCAN+rVV10 single point, 22 runs: from 4 s (11 atoms, 168 k-points, spin-polarised, light settings) to 18 s (11 atoms, 192 k-points, spin-polarised, light settings) on 16 vCPUs (AMD EPYC), summing to 4.2 min.", "r²SCAN+rVV10 relaxation, 5 runs (spin-polarised): from 13 s (11 atoms, 162 k-points, 2 steps) to 38 s (11 atoms, 120 k-points, 17 steps) on 16 vCPUs (AMD EPYC), summing to 1.8 min.", "r²SCAN+rVV10 single point with band energies, 2 runs (22 atoms, 180 k-points, spin-polarised): 33 s (bands at 59 k-points) and 49 s (bands at 287 k-points) on 16 vCPUs (AMD EPYC).", "Together these used 2.0 vCPU-hours."]}}